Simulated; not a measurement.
{"formula": "CdIn2S4", "space_group": "Fd-3m", "property": "the gap's shift by zero-point motion and by warming, and its slope", "method": {"name": "the gap with temperature, starting from the crystal as relaxed in r²SCAN", "program": "VASP 6.6.1; our DFT code; the learned potential PET-OMAD; the learned potential PET-MAD", "settings": {"functional": "r2SCAN"}, "run_in": "r²SCAN", "by_quantity": ["band gap: r²SCAN's gap plus its shift to 300 K, by r²SCAN's harmonic phonons, and in part a learned potential's expansion of a structure that it relaxed and DFT didn't", "slope of the gap with temperature, zero-point shift of the gap: r²SCAN's harmonic phonons, and in part a learned potential's expansion of a structure that it relaxed and DFT didn't"], "in_general": "Second-order perturbation theory (Allen, Heine and Cardona, non-adiabatic) shifts the ground state's band edges by PBEsol's or r²SCAN's harmonic phonons, corrected for long polar waves. Thermal expansion comes from a learned potential, which relaxes the crystal itself, and its effect from the ground state's method. Anharmonicity, spin–orbit coupling and excitons are omitted. PBE's zero-point shifts mostly lie within 25% of measured ones (Miglio and others, 2020), and slopes are usually too gentle. A run that names no functional takes r²SCAN where the tool allows that for the crystal, and otherwise PBEsol. In our tests on 15 crystals, r²SCAN's zero-point shifts were 40% over measured ones at the median. PBEsol's shifts are ABINIT's or Quantum ESPRESSO 7.5's, with our own pseudopotentials. r²SCAN's are VASP's, from displaced supercells. Our scripts join the sums and work out α, the expansion, supercells' force constants and, outside ABINIT, the longest waves.", "caveats": ["It is calculated as a normal spinel, with all the Cd on the tetrahedral sites. Real samples can be partly inverted."]}, "values": {"zero-point_shift_of_the_gap_with_r²SCAN's_phonons_in_meV": -159, "shift_of_the_gap_at_300_K_from_the_static_crystal's_with_r²SCAN's_phonons_in_meV": -287, "change_of_the_gap_with_temperature_near_300_K_with_r²SCAN's_phonons_in_meV/K": -0.642, "change_of_the_gap_with_temperature_near_300_K_at_a_fixed_lattice_with_r²SCAN's_phonons_in_meV/K": -0.459, "zero-point_shift_of_the_gap_at_a_fixed_lattice_with_r²SCAN's_phonons_in_meV": -128, "shift_of_the_gap_at_300_K_at_a_fixed_lattice_with_r²SCAN's_phonons_in_meV": -219, "band_gap_at_300_K_with_r²SCAN's_phonons_in_eV": 1.48, "Fröhlich_coupling_α_of_the_more_strongly_coupled_carrier_with_r²SCAN's_phonons": 1.7}, "structure": {"origin_choice": 2, "cell": {"a": 10.918}, "sites": [["Cd", "8a", 0.125, 0.125, 0.125], ["In", "16d", 0.5, 0.5, 0.5], ["S", "32e", 0.2595, 0.2595, 0.2595]], "relaxed_in": "r²SCAN", "starting_structure": "a measured one from the Crystallography Open Database"}, "notes_on_the_results": {"notes": ["The gap with temperature, by the non-adiabatic theory of Allen, Heine and Cardona in VASP, with r²SCAN's electrons and harmonic phonons in the ground state's own cell. Between the ground state's band edges this calculation has a gap of 1.75 eV.", "At a fixed lattice, zero-point motion moves the valence edge (at a point near k = (0.6, 0.6, 0)) by +86 meV and the conduction edge (at Γ) by −42, and so the gap by −128. At 300 K these are +148, −72 and −219 meV.", "For comparison, the long-range field of polar phonons alone would bind a hole by 62 meV (α = 1.7, with ⟨√m⟩² = 1.3 electron masses), and an electron by 21 meV (α = 0.57, with ⟨√m⟩² = 0.14 electron masses). That is Fröhlich's αħω, with ε∞ = 6.4, ε₀ = 12.6 and a mean polar phonon of 37 meV. The Born charges and ε∞ are by perturbation theory in our DFT code, with r²SCAN.", "The phonons' mean energy is 23 meV. The atoms' root mean square displacements along one axis at 0 and 300 K are, in pm: S 5.1 and 9.6; Cd 4.3 and 11.1; In 4.1 and 10.7.", "The thermal expansion is by the quasi-harmonic approximation to first order, in the learned potential PET-OMAD, on a structure that the potential relaxed and DFT didn't. Put on the ground state's own cell, it changes the volume by +0.52% at 0 K and +1.11% at 300 K. In r²SCAN that moves the gap by −32 and −67 meV, with a slope of −0.183 meV/K near 300 K. A second learned potential, PET-MAD, gives its own expansion, likewise of a structure that it relaxed, by which the gap in r²SCAN moves by −29 and −58 meV, with a slope of −0.156 meV/K. Such potentials' expansions are typically 10 to 20% off measurement.", "In all, the gap lies −159 meV from the static crystal's at 0 K, and −287 meV at 300 K. Near 300 K it changes by −0.642 meV/K: −0.459 by vibrations and −0.183 by expansion. With r²SCAN's static gap of 1.77 eV, that leaves 1.48 eV at 300 K.", "The phonons were calculated in one supercell, of 56 atoms and with one wave vector for its electrons, and interpolated to a mesh of 10×10×10, with a correction for longer polar waves. Halving that mesh moves the shifts at 0 and 300 K by 27 and 15 meV, and the slope by 0.07 meV/K. The sum's broadening, of 20 meV, makes the polar phonons' part of the slope a tenth or two too steep. The valence edge's shift was taken 0.12 Å⁻¹ from it, at the nearest point that the sums' meshes hold, which makes it less sure."], "on_the_method": {"caveats": ["A second learned potential, PET-MAD, gives its own expansion, likewise of a structure that it relaxed, by which the gap in r²SCAN moves by −29 and −58 meV, with a slope of −0.156 meV/K. Such potentials' expansions are typically 10 to 20% off measurement."]}}, "run_times": {"this_calculation": ["Our DFT code, r²SCAN single point, 8 runs (14 atoms): from 5 s (4×4×4 k-mesh) to 8 s (5×5×5 k-mesh) on 4 vCPUs (Intel Xeon), summing to 52 s.", "Our DFT code, r²SCAN DFPT permittivity and Born charges with their ground state (14 atoms, 4×4×4 k-mesh, 8×8×8 k-mesh for the field's response in a reduced basis): 2.5 min on 16 vCPUs (AMD EPYC).", "The learned potential PET-OMAD, relaxation, and quasi-harmonic phonons in supercells (14-atom unit cell): 67 s on 4 vCPUs (AMD EPYC).", "Our DFT code, r²SCAN single point with band energies, 8 runs (14 atoms, 3×3×3 k-mesh): from 6 s (bands at 10 k-points) to 8 s (bands at 1 k-point) on 4 vCPUs (Intel Xeon), summing to 52 s.", "The learned potential PET-MAD, relaxation, and quasi-harmonic phonons in supercells (14-atom unit cell): 97 s on 4 vCPUs (AMD EPYC)."]}}